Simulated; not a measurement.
{"formula": "ZrSi", "space_group": "Pnma", "property": "relaxed structure and ground state", "method": {"name": "LAK", "program": "VASP 6.6.1", "in_general": "The crystal is relaxed with density functional theory in VASP, a plane-wave PAW code, using LAK, a meta-GGA functional, with spin. DFT starts from a learned potential's guess (PET-MAD or PET-OMat) where that lies near the starting structure, and from the starting structure too where the guess goes far. A few collinear magnetic orders are tried wherever a moment survives, and the relaxation keeps the starting symmetry unless such an order lowers it. All this is at 0 K, for perfectly ordered crystals, without zero-point energy, spin–orbit coupling, a Hubbard U or long-range dispersion forces. VASP gives the energies, forces and stresses, and our own optimiser moves the atoms and the cell, with the stress corrected for the finite cutoff."}, "structure": {"cell": {"a": 7.077, "b": 3.81, "c": 5.356}, "sites": [["Zr", "4c", 0.1757, 0.25, 0.1242], ["Si", "4c", 0.0422, 0.25, 0.635]], "relaxed_in": "LAK", "starting_structure": "a calculated one from the Materials Project", "before_relaxation": {"space_group": "Pnma", "cell": {"a": 7.007, "b": 3.793, "c": 5.317}, "sites": [["Zr", "4c", 0.1752, 0.25, 0.1246], ["Si", "4c", 0.0427, 0.25, 0.6369]]}}, "values": {"volume_Å3_per_atom": 18.05, "density_g_per_cm3": 5.49, "formation_energy_eV_per_atom": -0.924, "band_gap_eV": 0.0, "magnetic_order": "none"}, "notes_on_the_results": {"notes": ["Relaxed ZrSi: space group Pnma, 8 atoms in the primitive cell, 18.05 Å³ per atom, 5.49 g/cm³", "Neighbours: Zr has 7 Si at 2.76 to 2.94 Å and 6 Zr (2 at 3.40 and 4 at 3.45 Å). Si has 2 Si at 2.47 Å (101° apart) and 7 Zr at 2.76 to 2.94 Å.", "Formation energy: −0.924 eV per atom, from hcp Zr (space group P6_3/mmc) and Si (space group Fd-3m).", "Magnetism: no moments. No lower state came from starting with parallel spins.", "Band gap (LAK): none, as the valence and conduction bands overlap, by at least 0.60 eV. The density of states at the Fermi level, averaged over about 0.1 eV, is 0.23 per eV per atom."]}, "run_times": {"this_calculation": ["VASP, LAK single point, 4 runs (8 atoms): from 58 s (36 k-points, spin-polarised, light settings) to 2.5 min (168 k-points, spin-polarised, light settings) on 4 vCPUs (AMD EPYC), summing to 7.2 min.", "The learned potential PET-OMat, finite-difference Hessian to precondition DFT's relaxation, 3 runs (8 atoms): 9 to 10 s each on 4 vCPUs (AMD EPYC), summing to 28 s.", "VASP, LAK relaxation (8 atoms, 80 k-points, 4 steps): 3.4 min on 4 vCPUs (AMD EPYC).", "VASP, LAK relaxation, 2 runs (8 atoms, 4 steps): 4.2 min (320 k-points) and 5.0 min (144 k-points) on 16 vCPUs (AMD EPYC).", "VASP, LAK single point with band energies (8 atoms, 320 k-points, bands at 656 k-points): 13 min on 16 vCPUs (AMD EPYC).", "Together these used 6.6 vCPU-hours."]}}